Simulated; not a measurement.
{"formula": "CeAg2UO2Te2", "space_group": "P4mm", "property": "refractive index and optical absorption", "method": {"name": "r²SCAN by independent particles, moved to HSE06's gap, without excitons, local fields, phonons or spin–orbit coupling", "program": "dft", "known_error": "In our test on PbTe, whose gap spin–orbit coupling nearly closes, this method falsely made it a solar cell of 28% efficiency."}, "notes": ["Spin–orbit coupling, which is left out, splits a partly filled f shell, and may change the gap and this spectrum markedly.", "The onsets share the error of HSE06's gap. We have no test on such magnets, and in our tests on four magnetic dioxides of actinides HSE06 missed the measured gap by 0.3 eV on average.", "The remaining notes are on the crystal's structure and ground state.", "r²SCAN leaves the 4f electron of trivalent Ce at the Fermi level, which can make an insulator a metal. A partly filled 4f shell has several states in r²SCAN, and a calculation can end in one that is up to 0.1 eV per atom above the lowest.", "A partly filled 5f shell has several states in r²SCAN, and a calculation can end in one that is up to 0.1 eV per atom above the lowest, with another gap and another ranking of the magnetic orders. In our tests, r²SCAN's volumes for metals with moments on uranium ran from 4% too small to 7% too large.", "r²SCAN puts the filled 5f levels of uranium too high and the empty ones too low, so the real gap may be much wider than r²SCAN's.", "r²SCAN can choose the wrong magnetic order, or give one to a crystal that really has none."], "caution": "Some of these results are doubtful; see the notes after them.", "structure": {"cell": {"a": 4.158, "c": 10.011}, "sites": [["Ag", "2c", 0.5, 0, 0], ["Ce", "1a", 0, 0, 0.3857], ["U", "1b", 0.5, 0.5, 0.6203], ["O", "2c", 0.5, 0, 0.5053], ["Te", "1a", 0, 0, 0.7977], ["Te", "1b", 0.5, 0.5, 0.2043]], "relaxed_in": "r²SCAN", "starting_structure": "a calculated one from the Open Quantum Materials Database"}, "values": {"refractive_index_at_long_wavelengths": 3.22, "electronic_permittivity": 10.4, "refractive_index_at_589_nm": 2.75, "refractive_index_at_589_nm_by_polarisation": {"across c": 2.82, "along c": 2.62}, "birefringence_at_long_wavelengths": 0.313, "birefringence_at_589_nm": 0.244, "abbe_number": null, "onset_of_direct_absorption_at_1_per_μm_eV": 0.96, "onset_above_band_gap_eV": 0.08, "onset_of_direct_absorption_at_10_per_μm_eV": 1.03, "direct_absorption_at_589_nm_per_μm": 13, "efficiency_of_an_ideal_solar_cell_0.5_μm_thick_by_direct_absorption_percent": 27.5}, "ground_state": {"method": "r²SCAN", "program": "dft", "energy_above_hull_meV_per_atom": 79, "magnetic_order": "ferromagnetic", "kind_of_order_is_decided_in_this_method": false}, "notes_on_the_results": {"notes": ["Spin–orbit coupling takes much of r²SCAN's gap, so this spectrum, which lacks it, may be far from the real one.", "Every transition is moved up by 0.63 eV, which makes the least direct gap 0.96 eV, as in HSE06. The band gap in HSE06 is 0.88 eV, and without phonons nothing is absorbed between the two.", "The transition across r²SCAN's least direct gap, at Z, is weak: its Kane energy 2|p|²/m is 0.02 eV, as a mean over polarisations (0.03 across c and 0.00 along c). The first transition at that point whose mean Kane energy is 1 eV or more lies 1.97 eV higher. But absorption is strong just above that gap, so the transition across the least direct gap doesn't describe the edge.", "The polarisations' onsets lie close together: their spread, from where one reaches 1 per μm to where all do, is 0.03 eV.", "Up to 8 eV, the mean ε₂, smoothed by 0.1 eV, has peaks of 7.0 at 1.3 eV and 12 at 4.4 eV.", "Light of 589 nm lies above the direct gap, so the index there is the real part of a complex one, which we haven't tested and which can change fast with the wavelength. The mean index rises by 0.1068 from 656 to 486 nm, for an Abbe number of 16.4, which doesn't count, since the crystal absorbs at or near those wavelengths.", "Sunlight (AM1.5G) offers 52.1 mA/cm² above the band gap of 0.88 eV, of which a film 500 nm thick on a mirror, with no reflection at its front, absorbs 50.5 by direct transitions. With only the radiative loss of a perfect absorber with that gap, a film's efficiency would be 27.5%. That is as uncertain as the absorption near the edge.", "The shift exceeds the gap that it corrects, so the strength of the absorption near the edge is uncertain. Where that absorption is strong, the index is uncertain too, even at long wavelengths. In a magnet one shift for all transitions is crude, and those within an ion's own shell, which colour many such crystals, are missing. Its magnetic order, with its orbitals, has less symmetry than the given structure, and so adds to any difference between polarisations. Domains, or warmth, would average that part out. With uranium, spin–orbit coupling could lower the edge by anything from almost nothing to about 1.2 eV, and no value from this spectrum is corrected for that. If p, d or f levels of uranium and Te form a band edge, spin–orbit coupling mixes them, which can brighten a weak or forbidden transition, though not one that parity forbids. r²SCAN misplaces the f levels of Ce and uranium, so the transitions from or to them are unreliable.", "The order of its spins splits polarisations that the given structure makes alike, so the spread of the onsets is unsure, and the birefringence may owe something to that order.", "The remaining notes are on the crystal's structure and ground state.", "The ground state's moments on uranium are the spins alone, without the orbital moments that spin–orbit coupling brings. The real moments on uranium, and their order, may be quite different, and in many such metals they vanish.", "A distortion to a lower symmetry strains the crystal by up to 1.0% and shifts atoms by up to 0.03 Å, which is averaged out in the structure that is given."]}, "run_times": {"this_property": ["HSE06 single point with band energies, 4 runs (8 atoms, 36 k-points, spin-polarised): from 3.9 min (bands at 6 k-points) to 5.8 min (bands at 7 k-points) on 16 vCPUs (Intel Xeon), summing to 19 min.", "PBEsol+U single point, 2 runs (8 atoms, 18 k-points, spin-polarised): 27 to 99 s each on 4 vCPUs (Intel Xeon).", "PBEsol+U search for the lowest filling of the orbitals (8 atoms, 18 k-points, spin-polarised, light settings): 3.1 min on 4 vCPUs (Intel Xeon).", "r²SCAN single point with independent-particle optics, 2 runs (8 atoms, 540 k-points, spin-polarised): 7.5 min (1 k-point for the optics, 35 empty bands) and 16 min (58 empty bands, k·p interpolation between the k-points) on 16 vCPUs (Intel Xeon).", "Together these used 12 vCPU-hours."]}}